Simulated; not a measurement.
{"formula": "PtAl8", "space_group": "I4/mmm", "property": "plasma frequency and Fermi velocity", "method": {"name": "r²SCAN", "program": "The DFT code and BoltzTraP2 26.3.1", "known_error": "In our tests on 28 metals, its plasma frequencies missed the measured ones by 13% in the median and were mostly too high, most of all in the magnets Fe and FeSn, at 1.7 and 2.6 times the measured."}, "notes": ["BoltzTraP2 interpolated the bands from 2418 irreducible k-points. The sums over the Fermi surface are at 300 K, without spin–orbit coupling. The plasma frequency is Drude's, unscreened. All electrons are taken to have one mean free path λ, which isn't calculated. Correlations that make electrons heavier are left out."], "values": {"plasma_frequency_eV": 7.81, "rms_fermi_velocity_1e5_m_per_s": 9.56, "resistivity_times_mean_free_path_1e-16_ohm_m2": 8.19, "lowest_plasma_frequency_eV": 7.17, "highest_plasma_frequency_eV": 8.95, "resistivity_times_mean_free_path_along_best_axis_1e-16_ohm_m2": 6.32, "resistivity_times_mean_free_path_along_worst_axis_1e-16_ohm_m2": 9.6}, "structure": {"cell": {"a": 8.419, "c": 3.936}, "sites": [["Pt", "2a", 0, 0, 0], ["Al", "8h", 0.3377, 0.3377, 0], ["Al", "8i", 0.3299, 0, 0]], "relaxed_in": "r²SCAN", "starting_structure": "a calculated one from the Alexandria database"}, "ground_state": {"method": "r²SCAN", "program": "dft", "energy_above_hull_meV_per_atom": 94, "magnetic_order": "none"}, "notes_on_the_results": {"notes": ["The plasma frequency is 7.17 eV in the ab plane and 8.95 along c, with a root mean square of 7.81. On their own k-mesh, these sums have 0.40 states per eV and atom at the Fermi level.", "The resistivity times λ is 9.60 × 10⁻¹⁶ Ω m² in the ab plane and 6.32 along c, with a harmonic mean of 8.19."]}, "run_times": {"this_property": ["r²SCAN single point with band energies, 2 runs (9 atoms, 320 k-points): 17 s (bands at 78 k-points) and 22 s (bands at 150 k-points) on 4 vCPUs (Intel Xeon).", "r²SCAN single point with band energies, 7 runs (9 atoms, 320 k-points): from 4 s (bands at 320 k-points) to 36 s (bands at 2,418 k-points) on 16 vCPUs, summing to 76 s.", "BoltzTraP2, band interpolation and Boltzmann transport, 5 runs (9 atoms, 5 bands): from 13 s (78 irreducible k-points) to 60 s (2,418 irreducible k-points) on 4 vCPUs (AMD EPYC), summing to 2.1 min.", "Together these used 31 vCPU-minutes."]}}